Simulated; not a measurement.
{"formula": "KMgBr2Cl", "space_group": "P2_1/m", "property": "relaxed structure and formation energy", "method": {"name": "r²SCAN+rVV10", "program": "dft"}, "notes": ["A learned potential took the relaxation's first steps, and DFT finished it. No distortion of lower symmetry was looked for, except any that an order of spins or orbitals brings, so the crystal may be unstable against one.", "The hull is built from a list of measured and predicted phases of these elements, in the same method. Most of those were relaxed by a learned potential and then loosely by DFT, which in a few left the potential's cell as it was.", "A label such as Br1 counts that element's sites, in the structure's order.", "The formation energy is relative to bcc K, hcp Mg, solid Br₂ and Cl₂ molecules.", "Our list of phases has no other structure of this formula, so none was compared.", "The gap of a halide in r²SCAN+rVV10 is typically 25 to 35% too narrow, by our tests."], "values": {"formation_energy_eV_per_atom": -1.941, "energy_above_hull_meV_per_atom": 48, "cohesive_energy_eV_per_atom": 3.34, "band_gap_eV": 4.97, "gap_is_direct": false, "least_direct_gap_eV": 5.05, "density_g_per_cm3": 3.06, "volume_Å3_per_atom": 28.1, "magnetic_order": "none", "dimensions_of_bonding": 3, "is_polar": false, "nearest_neighbours_Å": {"Mg–Cl": 2.36, "Mg–Br": 2.68, "K–Cl": 3.0}, "neighbours": {"K": "3 Cl (2 at 3.00 and 1 at 3.42 Å) and 5 Br (2 at 3.34, 1 at 3.42 and 2 at 3.56 Å)", "Mg": "1 Cl at 2.36 Å and 5 Br (2 at 2.68, 1 at 2.75 and 2 at 2.77 Å) [MgClBr₅ octahedron, angles 84 to 98°]", "Br1": "2 Mg at 2.68 Å (98° apart) and 3 K (2 at 3.34 and 1 at 3.42 Å)", "Br2": "3 Mg (1 at 2.75 and 2 at 2.77 Å) and 2 K at 3.56 Å", "Cl": "1 Mg at 2.36 Å and 3 K (2 at 3.00 and 1 at 3.42 Å)"}, "shortest_distances_of_other_pairs_Å": {"K–Mg": 3.94}, "lowest_mixture_of_other_formulas": [{"formula": "KMgBr3", "space_group": "Pnma", "share_of_atoms": 0.667, "formation_energy_eV_per_atom": -1.839, "structure_is_from": "Alexandria"}, {"formula": "KMgCl3", "space_group": "Pnma", "share_of_atoms": 0.333, "formation_energy_eV_per_atom": -2.292, "structure_is_from": "Alexandria"}], "energy_above_that_mixture_meV_per_atom": 48}, "structure": {"cell": {"a": 8.507, "b": 4.028, "c": 8.333, "beta": 100.3}, "sites": [["K", "2e", 0.1952, 0.25, 0.3536], ["Mg", "2e", 0.3454, 0.25, 0.8294], ["Br", "2e", 0.5988, 0.25, 0.3646], ["Br", "2e", 0.6687, 0.25, 0.9456], ["Cl", "2e", 0.0697, 0.25, 0.7209]], "relaxed_in": "r²SCAN+rVV10", "before_relaxation": {"source": "a calculated one from the Alexandria database", "space_group": "P2_1/m", "cell": {"a": 8.593, "b": 4.117, "c": 8.735, "beta": 101.55}, "sites": [["K", "2e", 0.1917, 0.25, 0.3615], ["Mg", "2e", 0.3494, 0.25, 0.83], ["Br", "2e", 0.5935, 0.25, 0.3576], ["Br", "2e", 0.6684, 0.25, 0.9561], ["Cl", "2e", 0.0733, 0.25, 0.7178]]}}, "notes_on_the_results": {"notes": ["Through its 5 Br and 1 Cl, Mg shares edges with 4 Mg. That count leaves out K.", "No moments survive from a start with parallel spins.", "The band gap is indirect, from a point near k = (0.24, 0.05, 0.35) to Γ. The least direct gap lies at Γ. Here k is in the reciprocal axes of the conventional cell."], "on_the_method": {"known_error": "On compounds with a large volume per atom in our tests, it missed measured formation enthalpies by 0.06 eV per atom and volumes by 1.7% on average. Its competing phases and elements may have used any of our builds. Put on one zero, their energies agreed within 0.13 meV per atom in nine of ten, but about one magnetic run in fifty ended in another state."}}, "run_times": {"relaxation_and_ground_state": ["The learned potential PET-MAD, first guess at the structure, which DFT may not use (10 atoms): 11 s on 4 vCPUs (AMD EPYC).", "r²SCAN+rVV10 single point (10 atoms, 36 k-points, spin-polarised): 14 s on 4 vCPUs (Intel Xeon).", "r²SCAN+rVV10 single point (10 atoms, 150 k-points): 5 s on 16 vCPUs (AMD EPYC).", "r²SCAN+rVV10 relaxation (10 atoms, 36 k-points, 5 steps): 5 s on 16 vCPUs (AMD EPYC).", "r²SCAN+rVV10 single point with band energies (10 atoms, 36 k-points, bands at 93 k-points): 7 s on 16 vCPUs (Intel Xeon).", "r²SCAN+rVV10 single point with band energies, 2 runs (10 atoms, 36 k-points): 10 s (bands at 16 k-points) and 10 s (bands at 15 k-points) on 4 vCPUs (Intel Xeon).", "Together these used 7.5 vCPU-minutes."]}}